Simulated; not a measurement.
{"formula": "CaEuAuBi", "space_group": "F-43m", "property": "band gap", "method": {"name": "HSE06, without phonons or spin–orbit coupling", "program": "our DFT code", "known_error": "In our tests on three rock-salt chalcogenides of divalent europium, HSE06's gap was 1 to 1.5 eV narrower than the measured one, and we have no test on its other compounds."}, "notes": ["The least direct gap is taken within one spin.", "With divalent europium this gap depends on the code: VASP's is usually about 0.3 eV narrower than our DFT code's.", "Spin–orbit coupling, which is left out, may narrow or close this gap.", "In our tests on 266 insulators with bismuth, it took 0.45 eV off the gap in the median, and up to 1.7.", "HSE06's band edges were sought on its k-mesh, at points where the ground state's bands lie at or near their edges, and where its own levels pointed to a narrower gap. So a place that symmetry doesn't fix is usually taken from those bands, and is only rough.", "HSE06 with spin–orbit coupling isn't set up here for magnets.", "Coordinates of k are in the reciprocal axes of the conventional cell.", "The remaining notes are on the crystal's structure and ground state.", "r²SCAN can make the volume of a compound of divalent Eu 5% too small."], "caution": "The crystal's structure or ground state is in some doubt; see the notes after the results.", "structure": {"cell": {"a": 7.625}, "sites": [["Ca", "4a", 0, 0, 0], ["Eu", "4b", 0.5, 0.5, 0.5], ["Au", "4c", 0.25, 0.25, 0.25], ["Bi", "4d", 0.75, 0.75, 0.75]], "relaxed_in": "r²SCAN+rVV10", "starting_structure": "a calculated one from the Open Quantum Materials Database"}, "values": {"band_gap_eV": 0.14, "gap_type": "indirect", "valence_top_at": "near k = (0.43, 0.43, 0.43)", "conduction_bottom_at": "near k = (0.4, 0, 0)", "least_direct_gap_eV": 0.25, "least_direct_gap_at": "L", "band_gap_with_spin_orbit_eV": null}, "ground_state": {"method": "r²SCAN+rVV10", "program": "our DFT code", "energy_above_hull_meV_per_atom": 44, "band_gap_eV": 0.0, "band_gap_with_spin_orbit_eV": 0.0, "magnetic_order": "ferromagnetic"}, "repeats": [{"of": "relaxation and ground state", "report": ["Where the record gives no value, any figure that this repeat has for it isn't a value either.", "VASP relaxed CaEuAuBi again in r²SCAN+rVV10, from our DFT code's structure but with its own starting spins, with VASP's own PAW files and energies of the elements. Our DFT code's values are in brackets.", "It has space group F-43m, with a = 7.623 Å (7.625 Å).", "Formation energy: −0.952 eV per atom (−0.947).", "Volume: 27.68 Å³ per atom (27.71).", "Gap in HSE06: 0.12 eV (0.14).", "Gap in r²SCAN+rVV10: 0.00 eV (0.00).", "Net moment: 7.00 μB per formula unit (7.00).", "Largest site moment: 6.86 μB (6.88).", "Magnetism: ferromagnetic, with a net moment of 7.00 μB per formula unit (μ₀M = 0.737 T). The moments within atomic spheres, whose radii are about 0.4 of each atom's shortest bond and so grow with it, are Eu 6.86, Bi −0.06 μB.", "This is the lowest state found from four collinear starts. On the structure relaxed from parallel spins, rougher runs with fewer k-points give the states these energies in meV per Eu, by the share of Eu–Eu pairs that are opposed: parallel, 0; 2/3 at 5.39 Å, +8.4; 7/12 at 5.39 Å, +10.8; half at 5.39 Å, +13.3. With the full k-points, and relaxed only where that promised a gain, the best other state lies 10.7 meV per Eu higher.", "For the gap, VASP ran HSE06 on a coarse k-mesh. Its gap is corrected by the change in our DFT code's from that mesh to the ground state's, which is +0.02 eV."], "run_times": {"this_calculation": ["The learned potential PET-OMat, finite-difference Hessian to precondition DFT's relaxation, 3 runs (4 atoms): 9 to 11 s each on 4 vCPUs (AMD EPYC), summing to 29 s.", "Our DFT code, HSE06 single point with band energies (4 atoms, 3×3×3 k-mesh, bands at 3 k-points, spin-polarised): 14 s on 16 vCPUs (Intel Xeon)."]}}], "notes_on_the_results": {"notes": ["Both edges belong to the majority spin.", "The remaining notes are on the crystal's structure and ground state.", "r²SCAN puts europium's filled 4f states too high, which often closes a gap, and then makes its magnetic order unreliable. In that functional the crystal's electrons nearly fill whole bands, so the real one may well be a semiconductor.", "Spin–orbit coupling takes the ground state's density of states at the Fermi level from 0.06 to 0.09 per eV per atom.", "r²SCAN+rVV10 can choose the wrong magnetic order in a metal."]}, "run_times": {"this_property": ["Our DFT code, HSE06 single point with band energies, 4 runs (4 atoms, 5×5×5 k-mesh, spin-polarised): from 33 s (bands at 4 k-points) to 50 s (bands at 5 k-points) on 16 vCPUs (Intel Xeon), summing to 2.9 min.", "Our DFT code, PBEsol+U single point (4 atoms, 3×3×3 k-mesh, spin-polarised): 10 s on 4 vCPUs (Intel Xeon).", "Our DFT code, HSE06 single point (4 atoms, 5×5×5 k-mesh, spin-polarised): 22 s on 16 vCPUs (Intel Xeon).", "Together these used 52 vCPU-minutes."]}}